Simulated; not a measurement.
{"formula": "Lu3CuO6", "space_group": "P-1", "property": "surface energy and band edges", "of": {"face": "(1 -1 0)", "termination": "O, with O at 0.13 Å and O at 0.48 Å beneath it as cut"}, "method": {"name": "r²SCAN on a slab, with HSE06 for the band edges that are marked so", "program": "dft", "known_error": "In our tests on ten faces, ionisation energies were on average 0.4 eV off in HSE06 and 0.8 in r²SCAN, and up to 1.1 and 1.7 too low (MgO), and seven faces' affinities 0.3 and 0.4 eV off on average, and up to 0.9 and 1.2; the surface energy is untested."}, "notes": ["The cut breaks 14.3 Lu–O (2.21 to 2.30 Å) bonds per nm², for the two new faces together.", "The slab is bare and stoichiometric. A learned potential (PET-OMat) chose its cut and starting positions, from which r²SCAN relaxed it, with its middle held. A reconstruction may have been missed.", "The remaining notes are on the crystal's structure and ground state.", "In our tests on oxides and fluorides of Cu or Ag that is beyond divalent, the gap in r²SCAN was typically 45 to 65% narrower than HSE06's, which may itself be too wide."], "structure": {"cell": {"a": 3.459, "b": 5.314, "c": 6.786, "alpha": 90.28, "beta": 102.15, "gamma": 91.86}, "sites": [["Lu", "1a", 0, 0, 0], ["Lu", "2i", 0.3912, 0.4658, 0.7314], ["Cu", "1b", 0, 0, 0.5], ["O", "2i", 0.1253, 0.8111, 0.2967], ["O", "2i", 0.155, 0.3019, 0.3939], ["O", "2i", 0.4742, 0.7417, 0.9729]], "relaxed_in": "r²SCAN", "starting_structure": "a calculated one, made by putting other elements into a structure from the Materials Project or the Crystallography Open Database and relaxing it with the learned potential PET-OMat", "slab": {"atoms": 60, "thickness_A": 17.4, "surface_cell": {"a": 6.25, "b": 6.79, "gamma": 96.9}}}, "values": {"surface_energy_J_per_m2": 1.02, "ionisation_energy_eV": 6.17, "electron_affinity_eV": 5.53, "ionisation_energy_hse06_eV": 7.04, "electron_affinity_hse06_eV": 5.14, "gap_at_face_eV": 0.64, "tensile_surface_stress_averaged_over_directions_N_per_m": 1.6, "outer_atoms_move_out_from_slab_middle_A": {"O": -0.01}}, "ground_state": {"method": "r²SCAN", "program": "dft", "energy_above_hull_meV_per_atom": 25, "magnetic_order": "none"}, "run_times": {"this_property": ["The learned potential PET-OMat, first guess at the structure, which DFT may not use (10 atoms): 9 s on 4 vCPUs (Intel Xeon).", "The learned potential PET-OMat, screening and relaxations of candidate slabs, 3 runs (at most 128 atoms): from 55 s (1 face) to 7.1 min (15 faces) on 16 vCPUs (AMD EPYC), summing to 9.3 min.", "r²SCAN relaxation in a fixed cell, 7 runs (cell with vacuum): from 42 s (40 atoms, 16 k-points, 6 steps) to 4.2 min (60 atoms, 36 k-points, 5 steps) on 16 vCPUs (AMD EPYC), summing to 12 min.", "r²SCAN single point, 15 runs: from 10 s (10 atoms, 351 k-points) to 8.2 min (60 atoms, 81 k-points, cell with vacuum) on 16 vCPUs (AMD EPYC), summing to 25 min.", "r²SCAN single point with band energies, 2 runs (60 atoms, cell with vacuum): 99 s (25 k-points, bands at 20 k-points) and 1.9 min (27 k-points, bands at 29 k-points) on 16 vCPUs (AMD EPYC).", "r²SCAN single point with band energies, 2 runs (10 atoms, bands at 1 k-point): 22 s (128 k-points) and 28 s (162 k-points) on 4 vCPUs (AMD EPYC).", "HSE06 single point with band energies (10 atoms, 128 k-points, bands at 3 k-points): 41 s on 16 vCPUs (AMD EPYC).", "HSE06 single point, 3 runs (40 atoms, cell with vacuum): from 36 min (9 k-points) to 2.0 h (16 k-points) on 16 vCPUs (AMD EPYC), summing to 3.3 h.", "Together these used 66 vCPU-hours.", "These runs were for 3 cuts of its faces together."]}}